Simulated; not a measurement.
{"formula": "Rb2LiInAs2", "space_group": "Ibam", "property": "electric field gradients and quadrupole couplings", "method": {"name": "r²SCAN+rVV10", "program": "dft", "known_error": "In our tests on 74 crystals, 83 quadrupole couplings of various elements lay typically 10% from the measured ones, and within 25% four times in five, though small ones can be far off."}, "notes": ["The gradients are for atoms at rest. Vzz is the tensor's principal value of largest size. A coupling is the size of eQVzz/h, for the isotope's tabulated quadrupole moment Q (Stone, IAEA, INDC(NDS)-0833, 2021).", "Spin–orbit coupling is left out, which can move the gradients at and beside In. In our tests it moved some heavy elements' by next to nothing, and Bi's in Bi₂Se₃ by over half.", "The remaining notes are on the crystal's structure and ground state.", "The gap in r²SCAN+rVV10 is typically 20 to 30% too narrow, by our tests."], "caution": "Some of these results are doubtful; see the notes after them.", "structure": {"cell": {"a": 6.516, "b": 15.864, "c": 6.615}, "sites": [["Rb", "8j", 0.235, 0.1748, 0], ["Li", "4a", 0, 0, 0.25], ["In", "4b", 0.5, 0, 0.25], ["As", "8j", 0.2394, 0.4068, 0]], "relaxed_in": "r²SCAN+rVV10", "starting_structure": "a calculated one, made by putting other elements into a structure from the Materials Project or the Crystallography Open Database and relaxing it with the learned potential PET-OMat"}, "values": {"sites": {"Rb": {"Vzz_1e21_V_per_m2": -1.33, "asymmetry": 0.51, "isotope": "87Rb", "quadrupole_coupling_size_MHz": 4.29, "highest_NQR_line_MHz": 2.23}, "Li": {"Vzz_1e21_V_per_m2": 0.08, "asymmetry": 0.88, "isotope": "7Li", "quadrupole_coupling_size_MHz": 0.077, "highest_NQR_line_MHz": 0.043}, "In": {"Vzz_1e21_V_per_m2": -1.73, "asymmetry": 0.91, "isotope": "115In", "quadrupole_coupling_size_MHz": 32.2, "highest_NQR_line_MHz": 5.0}, "As": {"Vzz_1e21_V_per_m2": -13.6, "asymmetry": 0.19, "Vzz_axis": "at 87° to its shortest bond (to In)", "isotope": "75As", "quadrupole_coupling_size_MHz": 102, "highest_NQR_line_MHz": 51.4}}}, "ground_state": {"method": "r²SCAN+rVV10", "program": "dft", "energy_above_hull_meV_per_atom": 13, "magnetic_order": "none"}, "notes_on_the_results": {"notes": ["By Löwdin's projections, As's p orbital along the axis of Vzz holds 1.66 electrons, and the two across it 1.34 each on average. These counts move charge from anions to cations, so they compare only between sites with like neighbours, and to about 0.03 electron. In our tests such counts followed large changes of a gradient, but not always those of about 10%.", "Where the asymmetry is near 1, Vzz's sign and axis say little.", "The remaining notes are on the crystal's structure and ground state.", "The crystal lies 13 meV per atom above another structure of this formula, one built by analogy with a form of K₂LiInAs₂, in space group Cmce."]}, "run_times": {"this_property": ["r²SCAN+rVV10 single point with electric field gradients (12 atoms, 120 k-points): 29 s on 4 vCPUs (Intel Xeon).", "r²SCAN+rVV10 single point (12 atoms, 120 k-points): 47 s on 4 vCPUs (Intel Xeon).", "Together these used 5.1 vCPU-minutes."]}}